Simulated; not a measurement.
{"formula": "Zn2SnS4", "space_group": "I-42m", "property": "piezoelectric response", "method": {"name": "r²SCAN, from the Berry phases and stresses of strained cells, the Born charges and the vibrations at Γ, at 0 K", "program": "dft", "known_error": "In our tests of r²SCAN on three crystals like wurtzite, d₃₃ was 2 to 20% from the measured one, and a soft crystal's coefficients, or those whose electrons' and atoms' parts largely cancel, can be much further off."}, "notes": ["The coefficients are the independent ones of one domain, in Voigt's notation, with x along a and y in the plane of a and b. e is for a held strain, and d for a free crystal. Both change sign in the inverted crystal.", "The values leave out spin–orbit coupling.", "The remaining notes are on the crystal's structure and ground state.", "The gap in r²SCAN is typically 20 to 30% too narrow, by our tests."], "caution": "Some of these results are doubtful; see the notes after them.", "values": {"largest_longitudinal_e_C_per_m2": 0.19, "largest_longitudinal_d_pC_per_N": 2.6, "largest_shear_d_pC_per_N": 6.5, "size_of_hydrostatic_d_pC_per_N": 0.0, "largest_longitudinal_g_mV_m_per_N": 34.0, "largest_thickness_coupling_k2_percent": 0.5, "largest_shear_thickness_coupling_k2_percent": 1.1, "largest_clamped_film_e31f_C_per_m2": 0.22, "largest_harvesting_figure_GPa": 0.59, "e_C_per_m2": {"e14": -0.13, "e36": -0.22}, "d_pC_per_N": {"d14": -3.6, "d36": -6.5}, "elastic_constants_GPa": {"C11": 58.1, "C12": 29.4, "C13": 34.5, "C33": 68.7, "C44": 36.1, "C66": 34.4}}, "structure": {"cell": {"a": 5.428, "c": 10.711}, "sites": [["Zn", "4d", 0, 0.5, 0.25], ["Sn", "2a", 0, 0, 0], ["S", "8i", 0.2385, 0.2385, 0.3752]], "relaxed_in": "r²SCAN", "starting_structure": "a calculated one, made by putting other elements into a structure from the Materials Project or the Crystallography Open Database and relaxing it with the learned potential PET-OMat"}, "ground_state": {"method": "r²SCAN", "program": "dft", "energy_above_hull_meV_per_atom": 42, "magnetic_order": "none"}, "notes_on_the_results": {"notes": ["The longitudinal e is largest in size along (x, y, z) = (0.58, 0.58, 0.58), at −0.19 C/m². Of that, +0.59 comes from the electrons with the atoms held, and −0.78 from the atoms' shifts, to which the vibration at 278 cm⁻¹ (73% S and 23% Zn, by kinetic energy) gives −0.43.", "A plate's most nearly longitudinal thickness vibration has a coupling k² of up to 0.5%, with the plate's normal along (x, y, z) = (0.59, 0.59, 0.55). Along it, the static permittivity with the cell held is 8.6, and the stiffness against stretching is 89 GPa. A shear thickness vibration's k² is up to 1.1%, with the normal along (x, y, z) = (0.73, 0.00, 0.69). Its motion is along (x, y, z) = (0.00, 1.00, 0.00), with an e of 0.18 C/m² in size and a stiffness at zero field of 35.2 GPa. The static permittivity along that normal is 8.9.", "In a film that its substrate holds in the plane, the transverse coefficient e₃₁,f, which is the charge on its faces for a stretch in the plane, is up to 0.22 C/m² in size, with the film's normal along c. With that normal, e₃₁,f is −0.22 C/m² for a stretch along (x, y, z) = (0.71, 0.71, 0.00), against +0.22 for one across that. Of the −0.22, +0.57 comes from the electrons with the atoms held, and −0.79 from the atoms' shifts, to which the vibration at 342 cm⁻¹ (84% S and 15% Sn, by kinetic energy) gives −0.46. The harvesting figure e₃₁,f²/ε is up to 0.59 GPa, with the normal along c, where the film's relative permittivity is 9.5.", "In size, the largest longitudinal d is 2.6 pC/N, along (x, y, z) = (0.58, 0.58, 0.58). The largest voltage coefficient g of a plate with electrodes on its faces, which is d over the free crystal's permittivity, both along its normal, is 34.0 mV m/N, along (x, y, z) = (0.59, 0.59, 0.56). The largest shear coefficient of any cut is 6.5 pC/N in size, with the field along c, and the shear in the plane normal to the field. The crystal isn't polar, so an equal pressure on all sides gives no polarisation.", "The electrons' and the atoms' parts largely cancel, so e and the figures that follow from it are rough."]}, "run_times": {"this_property": ["r²SCAN DFPT Γ-point phonons, permittivity and Born charges with their ground state (7 atoms, 5×5×5 k-mesh, further k-points of its own for the field's response): 26 s on 4 vCPUs (AMD EPYC 9R45).", "r²SCAN single point with Berry-phase polarisation, 5 runs (7 atoms, 5×5×5 k-mesh): 11 to 17 s each on 4 vCPUs (Intel Xeon), summing to 71 s.", "Together these used 6.5 vCPU-minutes."]}}